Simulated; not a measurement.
{"formula": "SrMg3(CO3)4", "space_group": "R32", "property": "effective masses", "method": {"name": "r²SCAN without spin–orbit coupling or phonons, as the bare bands' conductivity masses, averaged over each edge's carriers at 300 K", "program": "The DFT code and BoltzTraP2 26.3.1", "known_error": "We have no test on bands as narrow as its holes', whose masses depend strongly on the functional, and whose real carriers often hop as small polarons, while in our tests the electrons' masses of 12 semiconductors were 8% off HSE06's."}, "notes": ["A carrier's mass is the harmonic mean over directions.", "The distance to the next band is the least at one k-point, among the states within 0.1 eV of the edge.", "A density-of-states mass gives the effective density of states at 300 K, and can lie under the conductivity mass where a band isn't parabolic.", "Values are capped at 50 mₑ. A heavier mass is only rough, and the interpolation's noise can make it far too light.", "Coordinates of k are in the reciprocal axes of the conventional cell.", "The remaining notes are on the crystal's structure and ground state.", "The gap in r²SCAN is typically 20 to 30% too narrow, by our tests."], "structure": {"cell": {"a": 9.576, "c": 7.902}, "sites": [["Sr", "3a", 0, 0, 0], ["Mg", "9d", 0.5466, 0, 0], ["C", "3b", 0, 0, 0.5], ["C", "9e", 0.4517, 0, 0.5], ["O", "9e", 0.5874, 0, 0.5], ["O", "9e", 0.8654, 0, 0.5], ["O", "18f", 0.0124, 0.2131, 0.1899]], "relaxed_in": "r²SCAN", "starting_structure": "a calculated one from the Alexandria database"}, "values": {"electron_mass_mₑ": 1.8, "electron_masses_by_direction_mₑ": {"in the ab plane": 1.6, "along c": 2.5}, "electron_density_of_states_mass_mₑ": 2.6, "effective_density_of_conduction_states_at_300_K_per_cm3": 1.1e+20, "conduction_bottom_at": "near k = (0, 0, 0.73)", "distance_to_the_next_conduction_band_eV": 0.14, "hole_mass_mₑ": 26, "hole_masses_by_direction_mₑ": {"in the ab plane": 18, "along c": "over 50"}, "hole_density_of_states_mass_mₑ": 15, "effective_density_of_valence_states_at_300_K_per_cm3": 1.5e+21, "valence_top_at": "Γ", "distance_to_the_next_valence_band_eV": 0.41}, "ground_state": {"method": "r²SCAN", "program": "dft", "energy_above_hull_meV_per_atom": 13, "magnetic_order": "none"}, "notes_on_the_results": {"notes": ["Holes, whose edge lies at Γ: 17.5 mₑ in the ab plane and 340 along c, with a harmonic mean of 25.7. Their density-of-states mass, with all bands and valleys, is 15.5 mₑ. At the edge's own wavevector, the next band lies 0.48 eV lower. Among the states within 0.1 eV of the edge, that vertical distance falls to about 0.41 eV."]}, "run_times": {"this_property": ["r²SCAN single point with band energies, 3 runs (20 atoms, 54 k-points): from 10 s (bands at 1 k-point) to 24 s (bands at 40 k-points) on 4 vCPUs (AMD EPYC), summing to 55 s.", "r²SCAN single point with band energies, 3 runs (20 atoms, 54 k-points): from 18 s (bands at 169 k-points) to 36 s (bands at 320 k-points) on 16 vCPUs (AMD EPYC), summing to 78 s.", "BoltzTraP2, band interpolation and Boltzmann transport (20 atoms, 5 bands, 206 irreducible k-points): 8 s on 4 vCPUs (AMD EPYC).", "Together these used 25 vCPU-minutes."]}}